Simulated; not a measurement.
{"formula": "CsKSn2O3", "space_group": "R-3m", "property": "relaxed structure and formation energy", "method": {"name": "r²SCAN+rVV10", "program": "dft"}, "notes": ["A learned potential took the relaxation's first steps, and DFT finished it. No distortion of lower symmetry was looked for, except any that an order of spins or orbitals brings, so the crystal may be unstable against one.", "The values with spin–orbit coupling rest on a further run, with no atom moved. All the others leave it out.", "The hull is built from a list of measured and predicted phases of these elements, in the same method. Most of those were relaxed by a learned potential and then loosely by DFT, which in a few left the potential's cell as it was.", "The formation energy is relative to bcc Cs, bcc K, grey Sn and O₂ molecules.", "Our list of phases has no other structure of this formula, so none was compared.", "The gap in r²SCAN+rVV10 is typically 20 to 30% too narrow, by our tests."], "structure": {"cell": {"a": 6.036, "c": 15.685}, "sites": [["Cs", "3a", 0, 0, 0], ["K", "3b", 0, 0, 0.5], ["Sn", "6c", 0, 0, 0.2342], ["O", "9d", 0.5, 0, 0.5]], "relaxed_in": "r²SCAN+rVV10", "before_relaxation": {"source": "a calculated one, made by putting other elements into a structure from the Materials Project or the Crystallography Open Database and relaxing it with the learned potential PET-OMat", "space_group": "R-3m", "cell": {"a": 6.213, "c": 16.014}, "sites": [["Cs", "3a", 0, 0, 0], ["K", "3b", 0, 0, 0.5], ["Sn", "6c", 0, 0, 0.2322], ["O", "9d", 0.5, 0, 0.5]]}}, "values": {"formation_energy_eV_per_atom": -1.612, "energy_above_hull_meV_per_atom": 21, "cohesive_energy_eV_per_atom": 4.07, "band_gap_eV": 1.32, "gap_is_direct": true, "least_direct_gap_eV": 1.32, "density_g_per_cm3": 4.6, "volume_Å3_per_atom": 23.57, "magnetic_order": "none", "formation_energy_with_spin_orbit_eV_per_atom": -1.607, "band_gap_with_spin_orbit_eV": 1.23, "least_direct_gap_with_spin_orbit_eV": 1.23, "dimensions_of_bonding": 3, "is_polar": false, "nearest_neighbours_Å": {"Sn–O": 2.04, "K–O": 3.02, "Cs–O": 3.14}, "neighbours": {"Cs": "6 O at 3.14 Å", "K": "6 O at 3.02 Å", "Sn": "3 O at 2.04 Å [SnO₃ trigonal pyramid]", "O": "2 Sn at 2.04 Å (180° apart), 2 K at 3.02 Å and 2 Cs at 3.14 Å"}, "shortest_distances_of_other_pairs_Å": {"K–Sn": 3.64, "Cs–Sn": 3.67}, "lowest_mixture_of_other_formulas": [{"formula": "Cs2Sn2O3", "space_group": "Pnma", "share_of_atoms": 0.5, "formation_energy_eV_per_atom": -1.63, "structure_is_from": "the Materials Project"}, {"formula": "K2Sn2O3", "space_group": "I2_13", "share_of_atoms": 0.5, "formation_energy_eV_per_atom": -1.636, "structure_is_from": "the Materials Project"}], "energy_above_that_mixture_meV_per_atom": 21}, "notes_on_the_results": {"notes": ["Through its 3 O, Sn shares corners with 3 Sn (Sn–O–Sn 180°). That count leaves out Cs and K.", "No moments survive from a start with parallel spins.", "The band gap is direct, at Γ."], "on_the_method": {"known_error": "On compounds with a large volume per atom in our tests, it missed measured formation enthalpies by 0.06 eV per atom and volumes by 1.7% on average. Its competing phases and elements may have used any of our builds. Put on one zero, their energies agreed within 0.13 meV per atom in nine of ten, but about one magnetic run in fifty ended in another state."}}, "run_times": {"relaxation_and_ground_state": ["The learned potential PET-MAD, first guess at the structure, which DFT may not use (7 atoms): 18 s on 4 vCPUs (AMD EPYC).", "r²SCAN+rVV10 single point, 3 runs (7 atoms): from 5 s (4×4×4 k-mesh, spin-polarised) to 8 s (6×6×6 k-mesh) on 4 vCPUs (Intel Xeon), summing to 20 s.", "r²SCAN+rVV10 relaxation (7 atoms, 4×4×4 k-mesh, 6 steps): 5 s on 4 vCPUs (AMD EPYC 9R45).", "r²SCAN+rVV10 single point with band energies, 2 runs (7 atoms, 4×4×4 k-mesh): 8 s (bands at 3 k-points) and 12 s (bands at 60 k-points) on 4 vCPUs (Intel Xeon).", "r²SCAN+rVV10+SOC single point with band energies (7 atoms, 50 k-points, bands at 7 k-points): 17 s on 4 vCPUs (Intel Xeon).", "Together these used 5.3 vCPU-minutes."]}}